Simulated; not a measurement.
{"formula": "Lu2ZnO4", "space_group": "C2/m", "property": "orbital make-up of the electronic states", "method": {"name": "r²SCAN, with Löwdin's projections of the states", "program": "our DFT code", "known_error": "In our tests on 61 crystals, our DFT code and VASP agreed within 0.05 eV on a centre and 1 point on a share nine times in ten, but another choice of orbitals often changes a share by 10 to 60% of itself, and typically moves a centre by 0.1 eV, or by 0.3 for an early metal's d and 0.7 for a metal's p."}, "notes": ["Our DFT code projects the states on free atoms' orbitals, made orthogonal by Löwdin's method, and our own script averages over energy, so counts and shares are approximate.", "A shell's centre is the mean energy of the middle 80% of its filled states, over all its element's atoms, and its marks are the means around their 10% and 90% points. Its count includes its share of the bonds, so a formally empty shell has one too.", "What a shell has below the lowest energy that is counted, as in the 2s bands of N, O and F, is left out, so its count can be short.", "In our tests against measurement (in arXiv:1505.05245 and arXiv:2007.11150), r²SCAN put the d states of Zn and Cd 1.6 to 3.2 eV too high.", "Energies are from the valence-band top, and states are counted down to −12 eV, or −17 for Zn 3d. A shell may have gaps between its marks, so its centre is a mean and needn't be a level. Weight in a distant band can pull a mark far out, and the centre too.", "The shares of the highest filled and the lowest empty state are means over any states that are degenerate with them. Those within 0.3 eV can differ, since a flatter band nearby can outweigh that state.", "The d shell of Lu is wide enough to take in part of the neighbours' states, so its weight in the filled states can be too high.", "r²SCAN puts Lu's filled 4f levels too high, so their centre is too shallow, and their share of the highest filled states can be too high.", "These states are calculated without spin–orbit coupling, which would split Lu 4f.", "The remaining notes are on the crystal's structure and ground state.", "The gap in r²SCAN is typically 20 to 30% too narrow, by our tests."], "caution": "Some of these results are doubtful; see the notes after them.", "values": {"filled_shells": {"Lu 5d": {"electrons_per_atom": 1.2, "centre_eV": -2.85, "lower_mark_eV": -4.7, "upper_mark_eV": -1.0}, "Lu 4f": {"electrons_per_atom": 14.0, "centre_eV": -1.74, "lower_mark_eV": -2.2, "upper_mark_eV": -1.2}, "Zn 3d": {"electrons_per_atom": 9.9, "centre_eV": -5.19, "lower_mark_eV": -5.7, "upper_mark_eV": -3.0}, "O 2p": {"electrons_per_atom": 5.0, "centre_eV": -2.18, "lower_mark_eV": -4.4, "upper_mark_eV": -0.5}}, "shares_within_0.3_eV_of_the_valence_band_top_percent": {"O 2p": 77, "Lu 4f": 15, "Zn 3d": 4, "Lu 5d": 2, "the rest": 2}, "shares_within_0.3_eV_of_the_conduction_band_bottom_percent": {"O 2p": 11, "Lu 5d": 4, "Zn 3d": 3, "the rest": 82}, "shares_of_the_highest_filled_state_percent": {"O 2p": 82, "Lu 4f": 9, "Zn 3d": 5, "Lu 5d": 2, "the rest": 2}, "shares_of_the_lowest_empty_state_percent": {"O 2p": 9, "Lu 5d": 4, "Zn 3d": 3, "the rest": 84}}, "structure": {"cell": {"a": 13.191, "b": 3.449, "c": 9.628, "beta": 121.97}, "sites": [["Lu", "4i", 0.1124, 0, 0.4523], ["Lu", "4i", 0.3426, 0, 0.1866], ["Zn", "4i", 0.3508, 0, 0.7909], ["O", "4i", 0.0823, 0, 0.654], ["O", "4i", 0.2536, 0, 0.3692], ["O", "4i", 0.3001, 0, 0.9357], ["O", "4i", 0.4573, 0, 0.721]], "relaxed_in": "r²SCAN", "starting_structure": "a guess, made by putting other elements into a structure that a learned potential had relaxed, and scaling its cell"}, "ground_state": {"method": "r²SCAN", "program": "our DFT code", "energy_above_hull_meV_per_atom": 79, "magnetic_order": "none"}, "notes_on_the_results": {"notes": ["The rest of the states lies in shells that aren't named, such as most elements' outer s, or in no orbital, as between the atoms. At the conduction-band bottom it is so large that the named shells are a poor description. Most metals' empty p shells aren't projected on, so their neighbours' counts and shares take in part of that weight.", "The remaining notes are on the crystal's structure and ground state.", "The crystal's relaxation moved far from the starting structure."]}, "run_times": {"this_property": ["Our DFT code, r²SCAN single point with density of states (14 atoms, 8×8×8 k-mesh, 17×17×17 k-mesh for the density of states): 1.8 min on 16 vCPUs (AMD EPYC)."]}}